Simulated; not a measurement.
{"formula": "ErB2C2", "space_group": "P4/mbm", "property": "surface energy and work function", "of": {"face": "(0 0 1)", "termination": "half a plane of Er, with B2C2 at 1.75 Å beneath it as cut"}, "method": {"name": "r²SCAN on a slab", "program": "our DFT code", "known_error": "In our r²SCAN tests, work functions were 0.2 eV too low on average and up to 0.7 (37 faces of 16 crystals), and five elements' mean surface energies within 21% of measurement; compounds' are untested."}, "notes": ["The surface stress is rough: in our test on one face of a metal, it went from 0.8 to 1.9 N/m with the mesh and the thickness.", "The cut leaves half of one plane on each side, and a face that ends in a whole plane can have very different values.", "The cut breaks 28.3 Er–B (2.71 Å) and 28.3 Er–C (2.65 Å) bonds per nm², for the two new faces together.", "The slab is bare and stoichiometric. A learned potential (PET-OMat) chose its cut and starting positions, from which r²SCAN relaxed it. A reconstruction may have been missed, and no other thickness was tried.", "The remaining notes are on the crystal's structure and ground state.", "Er is calculated as trivalent, with its 4f electrons held in the core, so their moment and levels are left out. Its PAW file is pslibrary's, regenerated with an added f projector that was set by agreement with VASP."], "values": {"surface_energy_J_per_m2": 1.81, "work_function_eV": 3.45, "tensile_surface_stress_averaged_over_directions_N_per_m": 1.4, "outer_atoms_move_out_from_slab_middle_A": {"Er": -0.14}}, "structure": {"cell": {"a": 5.317, "c": 3.503}, "sites": [["Er", "2a", 0, 0, 0], ["B", "4h", 0.136, 0.636, 0.5], ["C", "4h", 0.3375, 0.8375, 0.5]], "relaxed_in": "r²SCAN", "starting_structure": "a measured one from the Crystallography Open Database", "slab": {"atoms": 60, "thickness_A": 10.5, "surface_cell": {"a": 7.52, "b": 7.52, "gamma": 90.0}}}, "ground_state": {"method": "r²SCAN", "program": "our DFT code", "energy_above_hull_meV_per_atom": 0, "magnetic_order_without_4f_moments": "none"}, "notes_on_the_results": {"notes": ["Another cut of this face gives 1.86 J/m², as the mean of its two sides."]}, "run_times": {"this_property": ["The learned potential PET-OMat, first guess at the structure, which DFT may not use (10 atoms): 9 s on 4 vCPUs (AMD EPYC).", "The learned potential PET-OMat, screening and relaxations of candidate slabs, 3 runs (at most 112 atoms): from 90 s (1 face) to 5.7 min (12 faces) on 16 vCPUs (AMD EPYC), summing to 9.1 min.", "Our DFT code, r²SCAN relaxation in a fixed cell, 6 runs (cell with vacuum): from 16 s (30 atoms, 49 k-points, 5 steps) to 2.8 min (80 atoms, 24 k-points, 8 steps) on 16 vCPUs (Intel Xeon), summing to 6.8 min.", "Our DFT code, r²SCAN single point, 12 runs: from 6 s (10 atoms, 2,299 k-points) to 2.6 min (80 atoms, 54 k-points, cell with vacuum) on 16 vCPUs, summing to 9.8 min.", "Together these used 6.9 vCPU-hours.", "These runs were for 6 cuts of its faces together."]}}